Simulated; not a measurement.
{"formula": "LaCuPdSi2", "space_group": "I4/mmm", "property": "random alloy", "of": {"alloy": "La(Cu1-xPdx)2Si2", "x": 0.5}, "method": {"name": "r²SCAN on a special quasirandom cell of 60 atoms, at 0 K and without the entropy of mixing", "program": "The DFT code, and icet 4.0 for the arrangement", "known_error": "We have no test on such alloys, and in our tests on eight alloys of two metals, the mixing energy missed the measured or fitted one by 17 meV per atom on average, and by 48 in Cu–Au."}, "notes": ["Neither end member was found to have moments, and the cell was calculated without spin.", "The distances are means over each shared site's 4 nearest atoms.", "The formation energy is relative to double hcp La, fcc Pd (ferromagnetic in r²SCAN, unlike the real metal; the moments lower that metal by about 10 meV per Pd atom), fcc Cu and diamond Si."], "caution": "Some of these results are doubtful; see the notes after them.", "values": {"mixing_energy_meV_per_atom": -2.1, "interaction_parameter_eV_per_shared_site": -0.021, "formation_energy_eV_per_atom": -0.789, "density_g_per_cm3": 6.85, "volume_Å3_per_atom": 17.71, "volume_above_vegards_law_percent": 0.3, "mean_nearest_neighbour_distances_Å": {"Cu–Si": 2.45, "Pd–Si": 2.48}}, "structure": {"cell": {"a": 4.225, "c": 9.919}, "sites": [["La", "2a", 0, 0, 0], [{"Cu": 0.5, "Pd": 0.5}, "4d", 0, 0.5, 0.25], ["Si", "4e", 0, 0, 0.3776]], "relaxed_in": "r²SCAN", "starting_structure": "one between the relaxed LaCu2Si2 and LaPd2Si2, both begun in the structure of LaCu2Si2, which is a calculated one from the Materials Project"}, "ground_state": {"method": "r²SCAN", "program": "dft", "energy_above_hull_meV_per_atom": 0}, "notes_on_the_results": {"notes": ["The mixing energy takes the end members on the cell's own k-points, and would be −2.1 meV per atom with them on their usual meshes. In our tests on small cells of metals, the k-points left errors of up to 4 meV per atom in the mixing energy.", "The structure is the supercell's average, in LaCu2Si2's symmetry, and the atoms lie up to 0.05 Å from its sites. A learned potential took the relaxation's first steps, and DFT finished it.", "Another structure of this formula, one built by analogy with a form of CePdCuSi₂, in space group I-4m2, lies 3 meV per atom above the crystal, which counts as a tie, and has nearly the same volume."]}, "run_times": {"this_property": ["The learned potential PET-MAD, first guess at the structure, which DFT may not use, 2 runs (5 atoms): 11 to 13 s each on 4 vCPUs (AMD EPYC).", "r²SCAN single point, 5 runs (5 atoms): from 4 s (400 k-points, light settings) to 6 s (1,125 k-points) on 4 vCPUs (AMD EPYC), summing to 25 s.", "r²SCAN relaxation (5 atoms, 512 k-points, 5 steps): 9 s on 4 vCPUs (AMD EPYC).", "r²SCAN single point with band energies (5 atoms, 512 k-points, bands at 284 k-points): 11 s on 4 vCPUs (AMD EPYC).", "r²SCAN single point, 5 runs (5 atoms): from 8 s (400 k-points, spin-polarised, light settings) to 19 s (972 k-points) on 4 vCPUs (Intel Xeon), summing to 62 s.", "r²SCAN single point, 3 runs: from 29 s (5 atoms, 1,440 k-points) to 5.1 min (60 atoms, 120 k-points) on 16 vCPUs (Intel Xeon), summing to 6.2 min.", "r²SCAN relaxation, 2 runs (5 atoms): 17 s (972 k-points, 4 steps) and 18 s (400 k-points, 6 steps) on 4 vCPUs (Intel Xeon).", "r²SCAN relaxation (60 atoms, 48 k-points, 4 steps): 4.7 min on 16 vCPUs (Intel Xeon).", "r²SCAN single point with band energies (5 atoms, 512 k-points, bands at 210 k-points): 26 s on 4 vCPUs (Intel Xeon).", "The learned potential PET-MAD, relaxations of the shaken end members, with the choice of their supercell (60 atoms): 23 s on 4 vCPUs (Intel Xeon).", "icet and the learned potential PET-MAD, search for a special quasirandom structure, and its relaxation to start DFT from (60 atoms): 24 s on 4 vCPUs (Intel Xeon).", "Together these used 3.2 vCPU-hours.", "Its runs, timed or not, include those on its pure end members."]}}